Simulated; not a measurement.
{"formula": "CrF3", "space_group": "Pnma", "property": "Bader charges", "method": {"name": "r²SCAN+U (U = 1 eV on Cr), with Bader's analysis of the density", "program": "our DFT code", "known_error": "In our tests on over 100 crystals, our DFT code's and VASP's mean charges of an element differed by 0.01 e in the median, and by about 0.3 e at most, in perchlorates, where our DFT code's match a calculation with all the electrons."}, "notes": ["A Bader charge is not an oxidation state: in a salt it's usually smaller, and in an alloy it also counts how the atoms share the space.", "Our own script averages the atoms' charges, and gives any maximum of the density on a bond between two like atoms of a non-metal or metalloid to those atoms.", "The remaining notes are on the crystal's structure and ground state.", "In our tests on five chlorides and bromides, the gap in r²SCAN with a U was up to 1.5 eV too narrow. We have tested no fluoride, whose gap may be several eV too narrow.", "r²SCAN+U can choose the wrong magnetic order, or give one to a crystal that really has none."], "structure": {"cell": {"a": 5.26, "b": 7.278, "c": 4.994}, "sites": [["Cr", "4a", 0, 0, 0], ["F", "4c", 0.0267, 0.25, 0.1164], ["F", "8d", 0.1935, 0.0574, 0.6871]], "relaxed_in": "r²SCAN+U (U = 1 eV on Cr)", "starting_structure": "a calculated one from the Alexandria database"}, "values": {"mean_charges_e": {"Cr": 2.11, "F": -0.7}, "mean_basin_volumes_Å3": {"Cr": 7.5, "F": 13.4}}, "ground_state": {"method": "r²SCAN+U", "program": "our DFT code", "energy_above_hull_meV_per_atom": 5, "magnetic_order": "antiferromagnetic"}, "notes_on_the_results": {"notes": ["The remaining notes are on the crystal's structure and ground state.", "The crystal lies 5 meV per atom above another structure of this formula, a measured one (COD 2102652) in space group R-3c."]}, "run_times": {"this_property": ["Our DFT code, r²SCAN+U single point with Bader charges (16 atoms, 200 k-points, spin-polarised): 24 s on 16 vCPUs (AMD EPYC)."]}}